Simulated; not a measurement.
{"formula": "V2Sb", "space_group": "I4/mmm", "property": "Mössbauer parameters", "of": {"nucleus": "121Sb"}, "method": {"name": "r²SCAN", "program": "dft", "known_error": "In our tests its isomer shifts missed 16 measured ones by 0.5 mm/s on average, and its quadrupole couplings missed 83 measured ones of various elements, three of them Sb's, by 10% in the median."}, "notes": ["The parameters are for atoms at rest. Velocities are for the γ ray of 37.13 keV. The coupling is eQVzz, for the ground level's tabulated quadrupole moment Q of −543 mb (Stone, IAEA, INDC(NDS)-0833, 2021).", "The hyperfine field rests on the calculated magnetic order, leaves out its orbital and dipolar parts, and isn't given as a value. At Sb in Pd₂MnSb it was 15% too large (Phys. Rev. C 13, OSTI 7362589).", "The isomer shift is against InSb, from the density at the nucleus by a straight line that is fitted to the measured shifts of 16 sites. In our tests that line put InSb itself at +0.47 mm/s, and not at zero. How well it ranks similar crystals hasn't been tested.", "Spin–orbit coupling is left out, which can move the gradients at and beside Sb. In our tests it moved some heavy elements' by next to nothing, and Bi's in Bi₂Se₃ by over half.", "The gradients are those of the magnetic state, whose order, uneven filling of the orbitals or slight distortion can give a site a gradient or an asymmetry that the structure's symmetry forbids.", "The remaining notes are on the crystal's structure and ground state.", "r²SCAN can give a metal moments that are too large, or that the real one lacks, and can choose the wrong order.", "r²SCAN's large moments on V made several metals' volumes over 5% too large in our tests."], "structure": {"cell": {"a": 4.138, "c": 12.77}, "sites": [["V", "4c", 0, 0.5, 0], ["V", "4e", 0, 0, 0.1283], ["Sb", "4e", 0, 0, 0.3515]], "relaxed_in": "r²SCAN", "starting_structure": "a calculated one from the Open Quantum Materials Database"}, "values": {"sites": {"Sb": {"isomer_shift_mm_per_s": 1.76, "quadrupole_coupling_mm_per_s": 4.25, "Vzz_1e21_V_per_m2": -9.69, "asymmetry": 0, "Vzz_axis": "along c (towards a neighbouring V)", "contact_hyperfine_field_T": null}}}, "ground_state": {"method": "r²SCAN", "program": "dft", "energy_above_hull_meV_per_atom": 0, "magnetic_order": "antiferromagnetic"}, "notes_on_the_results": {"notes": ["At Sb the calculation gives a contact hyperfine field of size 7.2 T.", "By Löwdin's projections, Sb's valence shell holds 1.62 s and 3.93 p electrons, of which the p orbital along the axis of Vzz holds 1.36 electrons, and the two across it 1.28 each on average. These counts move charge from anions to cations, so they compare only between sites with like neighbours, and to about 0.03 electron. In our tests an imbalance of under 0.2 electron followed the gradient poorly. In a few test crystals an s electron was worth about −19 mm/s of shift, and a p electron +1."]}, "run_times": {"this_property": ["r²SCAN single point with electric field gradients, 2 runs (12 atoms, spin-polarised): 23 s (392 k-points) and 31 s (864 k-points) on 16 vCPUs (AMD EPYC).", "r²SCAN single point (12 atoms, 392 k-points, spin-polarised): 25 s on 16 vCPUs (AMD EPYC).", "Together these used 21 vCPU-minutes."]}}